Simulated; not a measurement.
{"formula": "CuAuIn2S4", "space_group": "Fmm2", "property": "point defect", "of": {"defect": "F on S's site", "site": ["S", "8d", 0.2151, 0, 0.8612]}, "method": {"name": "HSE06 supercell at one k-point, with the atoms held where r²SCAN left them after a search in PBEsol, and corrected for its size", "program": "VASP 6.6.1, with our DFT code for the band gap and the permittivities, our DFT code for the step to the valence-band top, and pydefect 0.10.1 for the correction", "known_error": "Twenty donors' levels were 0.13 eV from measured ones on average, but the eight deeper than 0.1 eV were 0.3 off and the worst 1.2. Any check of this hybrid's levels against measurement, here or in the notes, used r²SCAN's step from the supercell's highest filled level to the valence-band top. None was repeated with the hybrid's own step, which is used here. That step is calculated in our DFT code, and is taken to be the same in VASP."}, "notes": ["Only the nearest neighbours are listed, so longer bonds may be left out.", "The remaining notes are on the crystal's structure and ground state.", "r²SCAN puts Cu's and Ag's filled d levels too high, so such a compound's gap is typically 0.6 to 1.1 eV too narrow, and can close."], "caution": "Some of these results are doubtful; see the notes after them.", "values": {"host_band_gap_eV": 1.75, "stable_charges": [1, -1], "further_charges_may_be_stable": true, "transition_levels": [{"charges": "+1/-1", "above_valence_band_eV": 1.68, "below_conduction_band_eV": 0.07}]}, "structure": {"cell": {"a": 7.994, "b": 7.987, "c": 11.441}, "sites": [["Cu", "4a", 0, 0, 0], ["Au", "4a", 0, 0, 0.4008], ["In", "8b", 0.25, 0.25, 0.2263], ["S", "8c", 0, 0.2469, 0.0972], ["S", "8d", 0.2151, 0, 0.8612]], "relaxed_in": "r²SCAN", "starting_structure": "a calculated one from the Alexandria database"}, "ground_state": {"method": "r²SCAN", "program": "our DFT code", "energy_above_hull_meV_per_atom": 51, "magnetic_order": "none"}, "notes_on_the_results": {"notes": ["Charges from +1 to −1 were calculated, in a supercell of 48 atoms whose images lie 10.6 Å apart. There, at one mean-value k-point, away from Γ, VASP relaxed 14 defect structures with PBEsol, and then, with r²SCAN, the best at each charge that the defect held. A relaxation stops, often at its first step in the second functional, once it is predicted to gain under 4 meV more in the first or 8 meV in the second, and that gain is counted. One that runs out of steps may have up to 50 meV left. The size correction (after Kumagai and Oba) uses a static permittivity of 10.2 to 12.8 by axis. Of two sites it is on the one that is lowest at a charge of +1, by 0.16 eV in PBEsol. Its other charges were started only there, and on another site its levels may differ.", "VASP then ran HSE06 on four of the defect's structures and on the perfect cell, with the atoms held. Those are the states that were stable in r²SCAN or might become so, and the hybrid hasn't tested any other charge. The valence-band top is the perfect cell's highest level, moved by HSE06's own step from its k-point to the true top, and the gap of 1.8 eV is HSE06's by our DFT code. These values leave out spin–orbit coupling, which hardly changes the ground state's gap. The step from the perfect cell's highest filled level to the valence-band top is 0.11 eV, by two HSE06 runs in our DFT code on r²SCAN's structures: the perfect supercell at its one k-point, and the crystal's own cell on a k-mesh. Having only one k-point shifts that level, usually downwards through the exact exchange, and counting the step from it cancels that error.", "As the Fermi level rises through the gap, the defect's charge goes from +1 to −1. (+1/−1) lies 1.68 eV above the valence-band top and 0.07 eV below the conduction-band bottom. It takes more than one electron at once, but there the charge 0 lies 0.04 eV higher by a hydrogen-like estimate, so near that a negative U isn't shown.", "Counting from the valence-band top, the study from r²SCAN's energies, in the same gap, has (+1/−1) at 1.53 eV.", "At a charge of +1, it has 2 In at 2.16 Å, where S had 1 Au at 2.32 Å, 1 Cu at 2.34 Å and 2 In at 2.54 Å (of which 1 Cu is now 3.64 Å away and 1 Au is now 3.83 Å away), and lies 0.9 Å off the site, and one Au atom has moved 1.8 Å off its site. At a charge of −1, it has 2 In at 2.27 to 2.30 Å, 1 Cu at 2.41 Å and 1 S at 2.73 Å, where S had 1 Au at 2.32 Å, 1 Cu at 2.34 Å and 2 In at 2.54 Å (of which 1 Au is now 3.03 Å away), and lies 1.2 Å off the site.", "The level (+1/−1) lies so near the conduction-band bottom that the charge −1 may not be stable."]}, "run_times": {"this_property": ["Our DFT code, r²SCAN single point (8 atoms, 4×4×4 k-mesh): 11 s on 4 vCPUs (Intel Xeon).", "Our DFT code, HSE06 single point with band energies (8 atoms, 75 k-points, bands at 1 k-point): 56 s on 16 vCPUs (Intel Xeon).", "Our DFT code, r²SCAN single point with band energies (8 atoms, 5×5×5 k-mesh, bands at 4 k-points): 10 s on 4 vCPUs (Intel Xeon).", "Our DFT code, r²SCAN DFPT Γ-point phonons, permittivity and Born charges with their ground state (8 atoms, 128 k-points, 432-point k-mesh for the density and further k-points of its own for the field's response): 2.1 min on 16 vCPUs (Intel Xeon).", "pydefect, finite-size charge corrections, 19 runs: 2 to 5 s each on 4 vCPUs, summing to 54 s.", "Our DFT code, HSE06 single point of the perfect supercell for the step to the valence-band top (48 atoms, 1 k-point): 59 s on 16 vCPUs (Intel Xeon).", "Our DFT code, HSE06 single point with band edges for the step to the valence-band top (8 atoms, 125 k-points): 16 s on 16 vCPUs (Intel Xeon).", "Its runs, timed or not, include those on the perfect crystal, and the semilocal search for the defect's structures."]}}